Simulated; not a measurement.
{"molecule": "Ru(EtCp)Et(CO)2", "what": "How dicarbonyl(ethyl)(ethylcyclopentadienyl)ruthenium ionises, takes up an electron and breaks into ions, in the gas", "formula": "C11H14O2Ru", "ligands": {"EtCp": "ethylcyclopentadienyl", "Et": "ethyl", "CO": "carbonyl"}, "about": "Each species is calculated as one molecule in vacuum, in its lowest form found. Molecules are chosen to fill series, and some have never been made.", "series": ["The ions of Ru(EtCp)Et(CO)ₙ, in the gas", "Ions by the loss of EtCp from Ru(EtCp)Et(CO)ₙ, in the gas", "Ions by the loss of Et from Ru(EtCp)Et(CO)ₙ, in the gas"], "method": {"program": "PySCF 2.15.1, with density fitting. Our own code converges most of its orbitals, by direct minimisation, moves the atoms, and does some of its sums in a faster order.", "structures": "Relaxed in ωB97X-D3(BJ) and def2-TZVP (def2-SVP on C and H past 12 atoms), with core potentials beyond Kr, and with diffuse s and p functions for an anion. Differences of its forces gave the harmonic vibrations. Hirshfeld's charges and spins rest on spherical, spin-restricted Hartree–Fock atoms in their ground configurations, with fractional fillings.", "search": "A neutral's shapes, conformers and spins were searched with the learned potential OrbMol-v2, and then with DFT. Each ion was relaxed in its likely spins, first in def2-SVP, from the neutral's structure, from forms that the potential proposed and, with up to 8 atoms, from stretched and bent ones. It's the lowest form that any start reached, even if its bonds changed. Other isomers weren't searched for, and may lie lower. For RuEt(CO)2⁺ and Ru(EtCp)(CO)2⁺, a low form with other bonds that the search had passed over was then tried in ωB97M-V. Whatever its spin, such a further form is given only if, with the shared terms, it's over 0.05 eV below the first in ωB97M-V, and below it in another functional too.", "energies": "Differences of single points on those structures, with all electrons and scalar relativity (X2C), in x2c-TZVPPall with diffuse s, p and d functions (on H, x2c-TZVPall with a diffuse s). Each electronic state is the lowest found in ωB97X-D3(BJ), and the other methods start from it. Open shells are unrestricted, and so is a singlet where that was found to lower it. The main method is ωB97M-V, whose VV10 term is added after convergence, and B2GP-PLYP is a double hybrid. Each species has the spin that is lowest in ωB97M-V, unless all three other functionals put another lower. PBE0, and r²SCAN more so, tend to spread a hole or an extra electron too widely, which makes such ions too stable. An anion counts only if it holds its electron, in ωB97M-V and at its own structure, since the energy of one that doesn't depends on the basis.", "shared_terms": "Every method's value includes the same spin–orbit shift, from two-component X2C with Boettger's screening, in a split-valence basis, with 30% exact and 70% non-collinear Slater exchange, whose spin part is scaled where a transition metal's spin would otherwise change. In tests that scaling itself lowered a state by up to 0.14 eV (2% of an ionisation energy), and which states had it isn't recorded. The shift can also miss much of a degenerate level's lowering, which matters most in small radicals of heavy metals. Adiabatic values and thresholds are for 0 K, with the same unscaled zero-point energies. Vertical ones have none. An affinity is positive where the anion lies below the neutral.", "neutrals_whose_search_was_refined_in_PBE0-D3(BJ)_in_dft": ["Ru(EtCp)Et(CO)2", "RuEt(CO)2", "EtCp", "Ru(EtCp)(CO)2", "C2H5", "Ru(EtCp)Et(CO)", "CO"]}, "checks_against_measurements": ["On 24 measured vertical ionisation energies of transition metals' compounds (d⁰ and d¹⁰ halides and oxides, metallocenes and two carbonyls), ωB97M-V is off by a mean of 0.22 eV (2.3%), which passes the limit of 5% that was set beforehand, as do its trends. It had no case like this one, so this counts as unchecked.", "On 23 measured adiabatic ionisation energies of transition metals' compounds (small oxides, carbonyls, Cp compounds and three monofluorides), ωB97M-V is off by a mean of 0.22 eV (2.9%), which passes the limit of 5% that was set beforehand, as do its trends. It had no case like this one, so this counts as unchecked.", "On 36 measured adiabatic electron affinities of transition metals' compounds (mostly oxides and carbonyls, with only two halides), ωB97M-V is off by a mean of 0.20 eV (9.8%), which passes the limit of 12% that was set beforehand, as do its trends. It had no case like this one, so this counts as unchecked.", "On 14 measured vertical detachment energies (two thirds of them of metal halides' closed-shell anions), ωB97M-V is off by a mean of 0.13 eV (2.7%), but that is too few to judge. It gave no value for 1 more. Its mean signed error is -2.0%, and its largest is 0.22 eV. Its differences between related molecules are 17% off, and 5 of the 5 that are clearly not zero have the right sign. The other methods' mean errors are PBE0-D3(BJ) 11.1% on 14, r²SCAN-D4 15.0% on 14, B2GP-PLYP-D3(BJ) 5.4% on 14, CCSD(T) 1.2% on 14.", "On 16 measured thresholds of dissociative ionisation (of halomethanes, three hydrides and three carbonyls), ωB97M-V is off by a mean of 0.25 eV (2.1%), which passes the limit of 3% that was set beforehand, as do its trends. It had no case like this one, so this counts as unchecked.", "Vertical affinities and the other thresholds have no check of their own."], "check_of_the_search": "120 of these molecules, of up to 25 atoms, were drawn at random and calculated again from other starts, with twice the search. Of 63 main-group ones, 59 kept their ionisation energies and adiabatic affinity within 0.05 eV (about 0.5% of an ionisation energy), and in 1 a value changed by over 0.2 eV or only one search found the ion. Of 57 with a transition metal, 54 kept their ionisation energies and adiabatic affinity within 0.05 eV (about 0.5% of an ionisation energy), and in none a value changed by over 0.2 eV or only one search found the ion.", "check_in_a_second_code": "Psi4 1.11 repeated ωB97M-V's single points for 56 small molecules drawn at random, from its own first guess and with no search for the electronic state. Of 99 adiabatic ionisation energies and affinities, 88 agree within 0.02 eV (about 0.2% of an ionisation energy, or 1% of an affinity), and 9 differ by over 0.1 eV. In 8 of those Psi4's total energies are the higher, as they would be if it stopped in a higher state. The median difference is 0.3 meV. ", "doubts": ["Some of these results are doubtful; see the notes after them."], "ionisation": {"vertical_ionisation_energy": {"eV": {"ωB97M-V": 7.99, "PBE0-D3(BJ)": 7.89, "r²SCAN-D4": 7.81, "B2GP-PLYP-D3(BJ)": 8.23}, "agreement": "They agree on its sign, and span 0.42 eV (5% of ωB97M-V's).", "of_which_eV": {"spin–orbit": -0.02}}, "adiabatic_ionisation_energy": {"eV": {"ωB97M-V": 7.45, "PBE0-D3(BJ)": 7.44, "r²SCAN-D4": 7.45, "B2GP-PLYP-D3(BJ)": 7.62}, "agreement": "They agree on its sign, and span 0.18 eV (2% of ωB97M-V's).", "of_which_eV": {"zero-point": -0.04, "spin–orbit": 0.0}}, "the_ion's_relaxation_from_the_neutral's_structure_in_ωB97M-V_eV": -0.52, "the_orbital_that_is_emptied_in_ωB97M-V": {"percent_on": {"Ru 4d": 43, "C 2p": 41, "O 2p": 10}, "rms_radius_Å": 2.0, "without_that_electron_it_is_a": "doublet"}}, "attachment": {"adiabatic_electron_affinity": {"eV": {"ωB97M-V": 0.11, "PBE0-D3(BJ)": 0.21, "r²SCAN-D4": 0.39, "B2GP-PLYP-D3(BJ)": 0.11}, "agreement": "They agree on its sign, and span 0.28 eV (255% of ωB97M-V's).", "of_which_eV": {"zero-point": 0.13, "spin–orbit": 0.0}}, "anion's_vertical_detachment_energy": {"eV": {"ωB97M-V": 0.99, "PBE0-D3(BJ)": 1.11, "r²SCAN-D4": 1.16, "B2GP-PLYP-D3(BJ)": 0.98}, "agreement": "They agree on its sign, and span 0.18 eV (18% of ωB97M-V's).", "of_which_eV": {"spin–orbit": 0.0}}, "the_extra_electron's_orbital_in_the_relaxed_anion_in_ωB97M-V": {"percent_on": {"C 2p": 45, "Ru 4d": 26, "O 2p": 16, "C 2s": 8, "beyond the free atoms' filled and partly filled shells": 5}, "rms_radius_Å": 2.1, "without_that_electron_it_is_a": "singlet"}, "notes": ["At the neutral's structure, Ru(EtCp)Et(CO)2⁻ isn't bound in these calculations, so no vertical affinity is given.", "With its dipole of 3.3 D in ωB97M-V, the neutral may hold an electron very weakly at its own structure, farther out than these bases reach."]}, "breaking": {"a_threshold_is": "The least energy that an electron has to bring, for two parts at rest in their lowest forms. An ion can appear later than that, since no barrier or rate of breaking is calculated, and attachment happens only at the molecule's resonances, which aren't calculated either. A negative threshold means that the step gives out energy. To break a bond into neutrals or an ion pair, an electron usually has to excite the molecule first, which can take several eV more than the energy given. Only the breaks that are listed were calculated, and another, such as one within a ligand or the loss of H2 or HX, may need less.", "breaks": [{"parts": [{"species": "RuEt(CO)2", "name": "dicarbonyl(ethyl)ruthenium", "spins": {"RuEt(CO)2": "doublet", "RuEt(CO)2⁺": "singlet", "RuEt(CO)2⁻": "singlet"}, "in_ωB97M-V_eV": {"adiabatic ionisation energy": 6.99, "adiabatic electron affinity": 1.5}, "notes": ["RuEt(CO)2 has 1 further Ru–H contact at a bonding distance (1.87 Å)."]}, {"species": "EtCp", "name": "ethylcyclopentadienyl radical", "spins": {"EtCp": "doublet", "EtCp⁺": "triplet", "EtCp⁻": "singlet"}, "in_ωB97M-V_eV": {"adiabatic ionisation energy": 7.92, "adiabatic electron affinity": 1.67}}], "thresholds": [{"bond dissociation energy at 0 K": "Ru(EtCp)Et(CO)2 → RuEt(CO)2 + EtCp", "eV": {"ωB97M-V": 3.75, "PBE0-D3(BJ)": 3.63, "r²SCAN-D4": 3.59, "B2GP-PLYP-D3(BJ)": 4.17}, "agreement": "They agree on its sign, and span 0.58 eV (15% of ωB97M-V's).", "of_which_eV": {"zero-point": -0.22, "spin–orbit": -0.01}}, {"dissociative ionisation": "e⁻ + Ru(EtCp)Et(CO)2 → RuEt(CO)2⁺ + EtCp + 2 e⁻", "eV": {"ωB97M-V": 10.73, "PBE0-D3(BJ)": 10.68, "r²SCAN-D4": 10.66, "B2GP-PLYP-D3(BJ)": 11.18}, "agreement": "They agree on its sign, and span 0.52 eV (5% of ωB97M-V's).", "of_which_eV": {"zero-point": -0.17, "spin–orbit": 0.0}, "dissociation_energy_of_Ru(EtCp)Et(CO)2⁺_into_these_in_ωB97M-V_eV": 3.29}, {"dissociative ionisation": "e⁻ + Ru(EtCp)Et(CO)2 → RuEt(CO)2 + EtCp⁺ + 2 e⁻", "eV": {"ωB97M-V": 11.67, "PBE0-D3(BJ)": 11.44, "r²SCAN-D4": 11.35, "B2GP-PLYP-D3(BJ)": 11.97}, "agreement": "They agree on its sign, and span 0.62 eV (5% of ωB97M-V's).", "of_which_eV": {"zero-point": -0.2, "spin–orbit": -0.01}, "dissociation_energy_of_Ru(EtCp)Et(CO)2⁺_into_these_in_ωB97M-V_eV": 4.23}, {"dissociative attachment": "e⁻ + Ru(EtCp)Et(CO)2 → RuEt(CO)2⁻ + EtCp", "eV": {"ωB97M-V": 2.25, "PBE0-D3(BJ)": 2.02, "r²SCAN-D4": 1.84, "B2GP-PLYP-D3(BJ)": 2.02}, "agreement": "They agree on its sign, and span 0.41 eV (18% of ωB97M-V's).", "of_which_eV": {"zero-point": -0.25, "spin–orbit": 0.0}, "dissociation_energy_of_Ru(EtCp)Et(CO)2⁻_into_these_in_ωB97M-V_eV": 2.35}, {"dissociative attachment": "e⁻ + Ru(EtCp)Et(CO)2 → RuEt(CO)2 + EtCp⁻", "eV": {"ωB97M-V": 2.08, "PBE0-D3(BJ)": 2.01, "r²SCAN-D4": 2.02, "B2GP-PLYP-D3(BJ)": 2.44}, "agreement": "They agree on its sign, and span 0.43 eV (21% of ωB97M-V's).", "of_which_eV": {"zero-point": -0.24, "spin–orbit": -0.01}, "dissociation_energy_of_Ru(EtCp)Et(CO)2⁻_into_these_in_ωB97M-V_eV": 2.19}, {"ion pair": "e⁻ + Ru(EtCp)Et(CO)2 → RuEt(CO)2⁺ + EtCp⁻ + e⁻", "eV": {"ωB97M-V": 9.07, "PBE0-D3(BJ)": 9.07, "r²SCAN-D4": 9.09, "B2GP-PLYP-D3(BJ)": 9.45}, "agreement": "They agree on its sign, and span 0.38 eV (4% of ωB97M-V's).", "of_which_eV": {"zero-point": -0.2, "spin–orbit": 0.0}}]}, {"parts": [{"species": "Ru(EtCp)(CO)2", "name": "dicarbonyl(ethylcyclopentadienyl)ruthenium", "spins": {"Ru(EtCp)(CO)2": "doublet", "Ru(EtCp)(CO)2⁺": "singlet", "Ru(EtCp)(CO)2⁻": "singlet"}, "in_ωB97M-V_eV": {"adiabatic ionisation energy, to Ru(EtCp)(CO)2⁺ (rearranged)": 6.53, "adiabatic electron affinity": 1.69}, "notes": ["Ru(EtCp)(CO)2⁺ has 1 new Ru–H contact at a bonding distance (2.02 Å).", "In ωB97M-V a singlet form of Ru(EtCp)(CO)2⁺ with the neutral's bonds lies 0.06 eV higher at 0 K, and gives an ionisation energy of 6.60 eV."]}, {"species": "C2H5", "name": "ethyl radical", "spins": {"C2H5": "doublet", "C2H5⁺": "singlet", "C2H5⁻": "singlet"}, "in_ωB97M-V_eV": {"adiabatic ionisation energy": 7.99, "adiabatic electron affinity": -0.24}}], "thresholds": [{"bond dissociation energy at 0 K": "Ru(EtCp)Et(CO)2 → Ru(EtCp)(CO)2 + C2H5", "eV": {"ωB97M-V": 2.2, "PBE0-D3(BJ)": 2.11, "r²SCAN-D4": 2.01, "B2GP-PLYP-D3(BJ)": 2.34}, "agreement": "They agree on its sign, and span 0.33 eV (15% of ωB97M-V's).", "of_which_eV": {"zero-point": -0.2, "spin–orbit": 0.0}}, {"dissociative ionisation": "e⁻ + Ru(EtCp)Et(CO)2 → Ru(EtCp)(CO)2⁺ (rearranged) + C2H5 + 2 e⁻", "eV": {"ωB97M-V": 8.73, "PBE0-D3(BJ)": 8.79, "r²SCAN-D4": 8.8, "B2GP-PLYP-D3(BJ)": 8.95}, "agreement": "They agree on its sign, and span 0.22 eV (3% of ωB97M-V's).", "of_which_eV": {"zero-point": -0.18, "spin–orbit": 0.0}, "dissociation_energy_of_Ru(EtCp)Et(CO)2⁺_into_these_in_ωB97M-V_eV": 1.28}, {"dissociative ionisation": "e⁻ + Ru(EtCp)Et(CO)2 → Ru(EtCp)(CO)2 + C2H5⁺ + 2 e⁻", "eV": {"ωB97M-V": 10.19, "PBE0-D3(BJ)": 10.27, "r²SCAN-D4": 10.3, "B2GP-PLYP-D3(BJ)": 10.43}, "agreement": "They agree on its sign, and span 0.24 eV (2% of ωB97M-V's).", "of_which_eV": {"zero-point": -0.17, "spin–orbit": 0.0}, "dissociation_energy_of_Ru(EtCp)Et(CO)2⁺_into_these_in_ωB97M-V_eV": 2.75}, {"dissociative attachment": "e⁻ + Ru(EtCp)Et(CO)2 → Ru(EtCp)(CO)2⁻ + C2H5", "eV": {"ωB97M-V": 0.51, "PBE0-D3(BJ)": 0.38, "r²SCAN-D4": 0.2, "B2GP-PLYP-D3(BJ)": 0.23}, "agreement": "They agree on its sign, and span 0.31 eV (61% of ωB97M-V's).", "of_which_eV": {"zero-point": -0.25, "spin–orbit": 0.0}, "dissociation_energy_of_Ru(EtCp)Et(CO)2⁻_into_these_in_ωB97M-V_eV": 0.61}, {"dissociative attachment": "e⁻ + Ru(EtCp)Et(CO)2 → Ru(EtCp)(CO)2 + C2H5⁻", "eV": {"ωB97M-V": 2.44, "PBE0-D3(BJ)": 2.5, "r²SCAN-D4": 2.45, "B2GP-PLYP-D3(BJ)": 2.68}, "agreement": "They agree on its sign, and span 0.24 eV (10% of ωB97M-V's).", "of_which_eV": {"zero-point": -0.24, "spin–orbit": 0.0}, "dissociation_energy_of_Ru(EtCp)Et(CO)2⁻_into_these_in_ωB97M-V_eV": 2.55}, {"ion pair": "e⁻ + Ru(EtCp)Et(CO)2 → Ru(EtCp)(CO)2⁻ + C2H5⁺ + e⁻", "eV": {"ωB97M-V": 8.5, "PBE0-D3(BJ)": 8.54, "r²SCAN-D4": 8.49, "B2GP-PLYP-D3(BJ)": 8.32}, "agreement": "They agree on its sign, and span 0.22 eV (3% of ωB97M-V's).", "of_which_eV": {"zero-point": -0.22, "spin–orbit": 0.0}}]}, {"parts": [{"species": "Ru(EtCp)Et(CO)", "name": "carbonyl(ethyl)(ethylcyclopentadienyl)ruthenium", "spins": {"Ru(EtCp)Et(CO)": "singlet", "Ru(EtCp)Et(CO)⁺": "doublet", "Ru(EtCp)Et(CO)⁻": "doublet"}, "in_ωB97M-V_eV": {"adiabatic ionisation energy": 6.9, "adiabatic electron affinity, to Ru(EtCp)Et(CO)⁻ (rearranged)": 0.67}, "notes": ["Ru(EtCp)Et(CO) has 1 further Ru–C contact at a bonding distance (2.25 Å) and 1 further Ru–H contact at a bonding distance (1.74 Å).", "Ru(EtCp)Et(CO)⁻ has 1 stretched or broken Ru–C bond (3.11 Å) and 1 stretched or broken Ru–H bond (3.25 Å)."]}, {"species": "CO", "name": "carbon monoxide", "spins": {"CO": "singlet", "CO⁺": "doublet"}, "in_ωB97M-V_eV": {"adiabatic ionisation energy": 14.21}, "notes": ["No form of CO⁻ was found that holds its electron and lies less than 1 eV above CO, in ωB97X-D3(BJ) and without zero-point energy."]}], "thresholds": [{"bond dissociation energy at 0 K": "Ru(EtCp)Et(CO)2 → Ru(EtCp)Et(CO) + CO", "eV": {"ωB97M-V": 1.37, "PBE0-D3(BJ)": 1.64, "r²SCAN-D4": 1.77, "B2GP-PLYP-D3(BJ)": 1.67}, "agreement": "They agree on its sign, and span 0.40 eV (29% of ωB97M-V's).", "of_which_eV": {"zero-point": -0.15, "spin–orbit": 0.0}}, {"dissociative ionisation": "e⁻ + Ru(EtCp)Et(CO)2 → Ru(EtCp)Et(CO)⁺ + CO + 2 e⁻", "eV": {"ωB97M-V": 8.27, "PBE0-D3(BJ)": 8.52, "r²SCAN-D4": 8.65, "B2GP-PLYP-D3(BJ)": 8.69}, "agreement": "They agree on its sign, and span 0.42 eV (5% of ωB97M-V's).", "of_which_eV": {"zero-point": -0.11, "spin–orbit": 0.0}, "dissociation_energy_of_Ru(EtCp)Et(CO)2⁺_into_these_in_ωB97M-V_eV": 0.82}, {"dissociative ionisation": "e⁻ + Ru(EtCp)Et(CO)2 → Ru(EtCp)Et(CO) + CO⁺ + 2 e⁻", "eV": {"ωB97M-V": 15.58, "PBE0-D3(BJ)": 15.62, "r²SCAN-D4": 15.61, "B2GP-PLYP-D3(BJ)": 15.69}, "agreement": "They agree on its sign, and span 0.11 eV (1% of ωB97M-V's).", "of_which_eV": {"zero-point": -0.14, "spin–orbit": 0.0}, "dissociation_energy_of_Ru(EtCp)Et(CO)2⁺_into_these_in_ωB97M-V_eV": 8.14}, {"dissociative attachment": "e⁻ + Ru(EtCp)Et(CO)2 → Ru(EtCp)Et(CO)⁻ (rearranged) + CO", "eV": {"ωB97M-V": 0.69, "PBE0-D3(BJ)": 0.98, "r²SCAN-D4": 1.0, "B2GP-PLYP-D3(BJ)": 1.01}, "agreement": "They agree on its sign, and span 0.32 eV (46% of ωB97M-V's).", "of_which_eV": {"zero-point": -0.24, "spin–orbit": 0.0}, "dissociation_energy_of_Ru(EtCp)Et(CO)2⁻_into_these_in_ωB97M-V_eV": 0.8}, {"ion pair": "e⁻ + Ru(EtCp)Et(CO)2 → Ru(EtCp)Et(CO)⁻ (rearranged) + CO⁺ + e⁻", "eV": {"ωB97M-V": 14.91, "PBE0-D3(BJ)": 14.96, "r²SCAN-D4": 14.84, "B2GP-PLYP-D3(BJ)": 15.03}, "agreement": "They agree on its sign, and span 0.19 eV (1% of ωB97M-V's).", "of_which_eV": {"zero-point": -0.23, "spin–orbit": 0.0}}]}], "notes": ["In ωB97M-V the lowest dissociative ionisation here is e⁻ + Ru(EtCp)Et(CO)2 → Ru(EtCp)Et(CO)⁺ + CO + 2 e⁻, at 8.27 eV. It's the lowest in the other methods too.", "In ωB97M-V the lowest dissociative attachment here is e⁻ + Ru(EtCp)Et(CO)2 → Ru(EtCp)(CO)2⁻ + C2H5, at 0.51 eV. It's the lowest in the other methods too."]}, "structures": [{"species": "Ru(EtCp)Et(CO)2", "spin": "singlet", "in_ωB97X-D3(BJ)": {"parts": [{"part": "Ru", "count": 1, "Hirshfeld_charge_e": 0.33}, {"part": "EtCp", "count": 1, "distances_Å": {"Ru–C": [2.237, 2.252, 2.252, 2.26, 2.261]}, "Hirshfeld_charge_e": -0.01}, {"part": "Et", "count": 1, "distances_Å": {"Ru–C": 2.134}, "Hirshfeld_charge_e": -0.18}, {"part": "CO", "count": 2, "distances_Å": {"Ru–C": 1.864}, "Hirshfeld_charge_e": -0.07}], "angles_degrees": {"C–Ru–C": [86, 87, 92], "C–Ru–EtCp": [120, 128, 130]}, "zero_point_energy_eV": 6.156, "atoms_Å": "Ru 0.000 0.000 0.000; C 1.543 0.741 1.464; C 0.710 -0.197 2.137; C 1.131 -1.467 2.831; C 2.248 -2.234 2.127; C -0.625 0.355 2.143; C -0.600 1.599 1.467; C 0.747 1.841 1.027; H 2.609 0.619 1.275; H 0.245 -2.113 2.940; H 1.446 -1.208 3.858; H 1.935 -2.544 1.119; H 3.157 -1.621 2.023; H 2.520 -3.135 2.696; H -1.497 -0.113 2.599; H -1.453 2.257 1.305; H 1.105 2.726 0.502; C 2.313 0.762 -1.897; C 1.603 -0.466 -1.329; H 1.632 1.390 -2.495; H 2.729 1.405 -1.104; H 3.153 0.474 -2.555; H 2.319 -1.082 -0.761; H 1.259 -1.098 -2.164; C -0.904 0.622 -1.507; O -1.452 1.025 -2.431; C -0.602 -1.741 -0.277; O -0.959 -2.824 -0.413"}}, {"species": "Ru(EtCp)Et(CO)2⁺", "spin": "doublet", "⟨S²⟩_in_ωB97M-V": 0.76, "starts_relaxed": {"by the learned potential": 42, "by DFT": 3}, "in_ωB97X-D3(BJ)": {"parts": [{"part": "Ru", "count": 1, "Hirshfeld_charge_e": 0.43, "Hirshfeld_spin": 0.51}, {"part": "EtCp", "count": 1, "distances_Å": {"Ru–C": [2.206, 2.226, 2.227, 2.258, 2.267]}, "Hirshfeld_charge_e": 0.35, "Hirshfeld_spin": 0.17}, {"part": "Et", "count": 1, "distances_Å": {"Ru–C": 2.126}, "Hirshfeld_charge_e": 0.05, "Hirshfeld_spin": 0.25}, {"part": "CO", "count": 1, "distances_Å": {"Ru–C": 1.907}, "Hirshfeld_charge_e": 0.08, "Hirshfeld_spin": -0.01}, {"part": "CO", "count": 1, "distances_Å": {"Ru–C": 1.947}, "Hirshfeld_charge_e": 0.09, "Hirshfeld_spin": 0.08}], "angles_degrees": {"C–Ru–C": [78, 89, 101], "C–Ru–EtCp": [123, 125, 127]}, "zero_point_energy_eV": 6.12, "atoms_Å": "Ru 0.000 0.000 0.000; C 1.441 0.902 1.436; C 0.661 -0.067 2.159; C 1.179 -1.270 2.898; C 2.249 -2.059 2.144; C -0.701 0.385 2.121; C -0.766 1.583 1.365; C 0.574 1.912 0.939; H 2.520 0.863 1.289; H 0.328 -1.921 3.151; H 1.584 -0.910 3.859; H 1.850 -2.476 1.205; H 3.125 -1.437 1.902; H 2.607 -2.901 2.755; H -1.548 -0.128 2.579; H -1.664 2.170 1.169; H 0.869 2.796 0.374; C 2.401 0.935 -1.847; C 1.486 -0.219 -1.505; H 1.859 1.727 -2.389; H 2.877 1.386 -0.965; H 3.206 0.587 -2.517; H 1.977 -1.000 -0.883; H 1.080 -0.690 -2.410; C -0.876 0.743 -1.522; O -1.373 1.223 -2.420; C -1.010 -1.645 -0.252; O -1.628 -2.587 -0.357"}}, {"species": "Ru(EtCp)Et(CO)2⁻", "spin": "doublet", "⟨S²⟩_in_ωB97M-V": 0.76, "starts_relaxed": {"by the learned potential": 38, "by DFT": 3}, "in_ωB97X-D3(BJ)": {"parts": [{"part": "Ru", "count": 1, "Hirshfeld_charge_e": 0.32, "Hirshfeld_spin": 0.32}, {"part": "EtCp", "count": 1, "distances_Å": {"Ru–C": [2.344, 2.357, 2.358, 2.378, 2.381]}, "Hirshfeld_charge_e": -0.42, "Hirshfeld_spin": 0.15}, {"part": "Et", "count": 1, "distances_Å": {"Ru–C": 2.12}, "Hirshfeld_charge_e": -0.29, "Hirshfeld_spin": 0.01}, {"part": "CO", "count": 1, "distances_Å": {"Ru–C": 1.809}, "Hirshfeld_charge_e": -0.25, "Hirshfeld_spin": 0.02}, {"part": "CO", "count": 1, "distances_Å": {"Ru–C": 1.94}, "Hirshfeld_charge_e": -0.35, "Hirshfeld_spin": 0.5}], "angles_degrees": {"C–Ru–C": [86, 87, 92], "C–Ru–EtCp": [122, 124, 132]}, "zero_point_energy_eV": 6.027, "atoms_Å": "Ru 0.000 0.000 0.000; C 1.439 0.857 1.659; C 0.426 0.120 2.340; C 0.660 -1.136 3.137; C -0.598 -1.974 3.360; C -0.819 0.756 2.063; C -0.566 1.927 1.273; C 0.820 1.970 1.002; H 2.501 0.611 1.646; H 1.112 -0.874 4.112; H 1.403 -1.743 2.593; H -1.355 -1.423 3.942; H -1.044 -2.248 2.391; H -0.363 -2.901 3.909; H -1.794 0.440 2.432; H -1.317 2.624 0.900; H 1.329 2.711 0.386; C 2.579 0.368 -1.628; C 1.056 0.375 -1.800; H 2.915 1.135 -0.910; H 2.929 -0.605 -1.243; H 3.114 0.559 -2.581; H 0.791 -0.358 -2.583; H 0.741 1.363 -2.191; C -1.450 -0.324 -1.031; O -2.368 -0.537 -1.721; C 0.633 -1.825 -0.183; O 0.634 -2.792 -0.867"}}], "notes_on_the_results": {"doubts": ["The methods disagree on the spin of EtCp⁺: the singlet is lower in ωB97M-V, by up to 0.08 eV. The relaxed EtCp⁺ is taken as the triplet in every method.", "In B2GP-PLYP-D3(BJ), Ru(EtCp)Et(CO)2⁺ at the neutral's structure slid away from the electronic state that it started in."]}, "run_times": ["ωB97X-D3(BJ) relaxations of a neutral species, with its vibrations, and its single points in four functionals and with spin–orbit coupling, and its ions at that structure, its Hartree–Fock orbitals and its dipole in small fields, in PySCF, 3 runs (21 to 28 atoms): 1,940 to 2,943 s each on 16 vCPUs (AMD EPYC, Intel Xeon).", "search over the ions' shapes, conformers and spins, with the learned potential OrbMol-v2, 6 runs (7 to 28 atoms): 40 to 435 s each on 4 vCPUs (AMD EPYC).", "ωB97X-D3(BJ) relaxations of a cation, with its vibrations, and its single points in four functionals and with spin–orbit coupling, in PySCF, 3 runs (21 to 28 atoms): 1,493 to 4,776 s each on 16 vCPUs (AMD EPYC).", "ωB97X-D3(BJ) relaxations of an anion, with its vibrations, and its single points in four functionals and with spin–orbit coupling, in PySCF, 3 runs (21 to 28 atoms): 2,186 to 6,489 s each on 16 vCPUs (AMD EPYC).", "ωB97X-D3(BJ) relaxations of a neutral species, with its vibrations, and its single points in four functionals and with spin–orbit coupling, and its ions at that structure, its Hartree–Fock orbitals and its dipole in small fields, in PySCF, 2 runs (12 to 16 atoms): 939 to 1,474 s each on 8 vCPUs (AMD EPYC).", "ωB97X-D3(BJ) relaxations of a cation, with its vibrations, and its single points in four functionals and with spin–orbit coupling, in PySCF, 3 runs (12 to 21 atoms): 622 to 996 s each on 8 vCPUs (AMD EPYC, Intel Xeon).", "ωB97X-D3(BJ) relaxations of an anion, with its vibrations, and its single points in four functionals and with spin–orbit coupling, in PySCF, 2 runs (12 to 16 atoms): 391 to 1,344 s each on 8 vCPUs (AMD EPYC, Intel Xeon).", "ωB97X-D3(BJ) relaxations of a cation, with its vibrations, and its single points in four functionals and with spin–orbit coupling, in PySCF, 3 runs (2 to 12 atoms): 26 to 545 s each on 4 vCPUs (AMD EPYC).", "ωB97X-D3(BJ) relaxations of a neutral species, with its vibrations, and its single points in four functionals and with spin–orbit coupling, and its ions at that structure, its Hartree–Fock orbitals and its dipole in small fields, in PySCF, 2 runs (2 to 7 atoms): 21 to 108 s each on 4 vCPUs (AMD EPYC).", "ωB97X-D3(BJ) relaxations of an anion, with its vibrations, and its single points in four functionals and with spin–orbit coupling, in PySCF (7 atoms): 101 s on 4 vCPUs (Intel Xeon).", "ωB97X-D3(BJ) relaxations of an anion, in PySCF (2 atoms): 14 s on 4 vCPUs (AMD EPYC)."]}